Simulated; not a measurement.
{"formula": "IrP2", "space_group": "P2_1/c", "property": "point defect", "of": {"defect": "P vacancy", "site": ["P", "4e", 0.3422, 0.6183, 0.1298]}, "method": {"name": "r²SCAN supercell at one k-point, searched from several starting structures in PBEsol, corrected for its size, and set against HSE06's band edges", "program": "VASP 6.6.1, with our DFT code for the band edges and the permittivity, and pydefect 0.10.1 for the correction"}, "caution": "Some of these results are doubtful; see the notes after them.", "structure": {"cell": {"a": 5.771, "b": 5.806, "c": 5.87, "beta": 111.32}, "sites": [["Ir", "4e", 0.2278, 0.0011, 0.2085], ["P", "4e", 0.1654, 0.1235, 0.8119], ["P", "4e", 0.3422, 0.6183, 0.1298]], "relaxed_in": "r²SCAN", "starting_structure": "a calculated one from the Materials Project"}, "values": {"host_band_gap_eV": 1.17, "stable_charges": [1, 0, -1], "further_charges_may_be_stable": true, "transition_levels": [{"charges": "+1/0", "above_valence_band_eV": 0.66, "below_conduction_band_eV": 0.51}, {"charges": "0/-1", "above_valence_band_eV": 0.91, "below_conduction_band_eV": 0.25}], "formation_energy_with_fermi_level_at_valence_band_top_eV": {"+2": 2.54, "+1": 2.18, "0": 2.84, "-1": 3.75, "-2": 5.25, "-3": 7.0}, "formation_energy_with_fermi_level_in_mid_gap_eV": 2.76, "growth_for_these_energies": {"favours_the_defect": "most", "chemical_potentials_from_elements_at_0_K_eV": {"P": -1.18}, "in_equilibrium_with": ["solid Ir₂P from the Materials Project"]}, "opposite_growth": {"chemical_potentials_from_elements_at_0_K_eV": {"P": -0.5}, "in_equilibrium_with": ["solid IrP₃ from the Materials Project"], "adds_to_formation_energy_eV": 0.68}, "unpaired_electrons": {"+1": 0, "0": 1, "-1": 2}, "capture_of_a_carrier": {"charge_before": 0, "captures": "hole", "zero_phonon_line_eV": 0.66, "relaxation_energy_eV": 0.09, "mean_phonon_energy_meV": null, "huang_rhys_factor": null, "classical_barrier_to_nonradiative_capture_eV": null, "emission_peak_if_radiative_eV": 0.57, "emission_width_at_300_K_eV": 0.16}}, "ground_state": {"method": "r²SCAN", "program": "our DFT code", "energy_above_hull_meV_per_atom": 0, "magnetic_order": "none"}, "notes_on_the_results": {"notes": ["Charges from +3 to −3 were calculated, in a supercell of 72 atoms whose images lie 11.0 Å apart. There, at one mean-value k-point, away from Γ, VASP relaxed 22 defect structures with PBEsol, and then, with r²SCAN, the best at each charge that the defect held. A relaxation stops, often at its first step in the second functional, once it is predicted to gain under 4 meV more in the first or 8 meV in the second, and that gain is counted. One that runs out of steps may have up to 50 meV left. The size correction (after Kumagai and Oba) uses a static permittivity of 20 to 22 by axis. Of two sites it is on the one that is lowest at a charge of +1, by 0.55 eV in PBEsol. Its other charges were started only there, and on another site its levels may differ.", "Aligned by the mean electrostatic potential, HSE06's valence-band top lies 0.28 eV below r²SCAN's, and its conduction-band bottom 0.14 eV above r²SCAN's, whose gap is 0.75 eV with the supercell's settings. These values leave out spin–orbit coupling, which hardly changes the ground state's gap. Unless it is said below, a deep level stays put while those edges move, so its depth changes by that edge's shift.", "At a charge of +1, its nearest P (at first 2.22 Å away) moves about 0.15 Å inwards, and its 3 nearest Ir (at first 2.41 Å away) move about 0.05 Å outwards. At a charge of 0, with one unpaired electron and 48% of the atoms' spin on one Ir and one P, its nearest P (at first 2.22 Å away) moves about 0.15 Å inwards, and its 3 nearest Ir (at first 2.41 Å away) move about 0.05 Å outwards. At a charge of −1, with two unpaired electrons and 42% of the atoms' spin on two Ir, its nearest P (at first 2.22 Å away) moves about 0.2 Å inwards, and its 3 nearest Ir (at first 2.41 Å away) move about 0.05 Å outwards.", "At a charge of 0 the defect can capture a hole from the valence-band top, which frees 0.66 eV. The atoms then move, by 1.0 amu^½ Å in mass-weighted distance, and give 0.09 eV to phonons, so the emission peaks at 0.57 eV. Of that relaxation, 0.03 eV is the correction for the cell's size, mostly for the ions' polarisation beyond it. The motion and its forces are only those within the cell. They relax too little within the cell for the phonons' energy to be told from noise, but by a classical estimate the band is 0.16 eV wide at half its height at 300 K. As it came, that energy is 34 meV, for a Huang–Rhys factor of 2.6, which is only for information. The two states' parabolas cross 0.90 eV up, which is the classical barrier to capture without light. Any error in HSE06's gap passes into these energies. With so little relaxation the barrier can't be told from noise either. In our tests in GaN, this method's emission peaks were 0.15 to 0.9 eV too low.", "A separate search, for the crystal's doping limits, found this defect lower, with a formation energy at the valence-band top of 3.55 eV at a charge of −1, though perhaps on another site. So a stable charge or a level may be missing or wrong here.", "At a charge of +2, −2 and −3, where it isn't stable, the last carriers may be the band's own, which only so small a cell holds near the defect. Each charge's spin was chosen at a k-point that splits degenerate levels, and in PBEsol unless another came close there, so a higher one may be the true one.", "The remaining notes are on the crystal's structure and ground state.", "At its size, the gap in r²SCAN is typically 20 to 40% too narrow, by our tests, and can be under half the real one."], "on_the_method": {"known_error": "This sort of defect wasn't checked systematically, but donors' levels deeper than 0.1 eV were 0.4 eV from measured ones on average, and anion vacancies' 0.6 eV; formation energies were 0.5 eV off for Schottky and Frenkel pairs, nearly all in halides, and a like calculation of neutral oxygen vacancies was 0.8 eV off."}}, "run_times": {"this_property": ["Our DFT code, r²SCAN single point (12 atoms, 48 k-points): 7 s on 4 vCPUs (AMD EPYC).", "Our DFT code, HSE06 single point with band energies (12 atoms, 80 k-points, bands at 5 k-points): 1.7 min on 16 vCPUs (AMD EPYC).", "Our DFT code, r²SCAN single point with band energies (12 atoms, 96 k-points, bands at 4 k-points): 13 s on 4 vCPUs (AMD EPYC).", "Our DFT code, r²SCAN DFPT Γ-point phonons, permittivity and Born charges with their ground state (12 atoms, 80 k-points, further k-points of its own for the field's response): 34 s on 16 vCPUs (AMD EPYC).", "pydefect, finite-size charge corrections, 29 runs: 2 to 3 s each on 4 vCPUs (AMD EPYC), summing to 65 s.", "Its runs, timed or not, include those on the perfect crystal, and any on an element, but not those behind its hull of competing phases."]}}